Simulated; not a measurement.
{"subject": "Diffusion of one In adatom on bare α-Al₂O₃(0001)", "series": ["Adatoms on bare α-Al₂O₃(0001), in which the adatom changes", "In adatoms on bare faces of compounds and semiconductors, in which the substrate changes"], "substrate": "The cell has Al₅₆O₈₄ and one adatom, in 12.58 × 12.58 Å at 120°, and is 22.3 Å high. The slab was cut from the bulk crystal, with 4 Al–O₃–Al layers, of which the lowest is held. Its back is bare. Its lattice constants are r²SCAN+rVV10's. The clean slab was relaxed in each semilocal method, also from one random shake, which found nothing lower by over 0.02 eV.", "method": {"r²SCAN+rVV10": "Plane-wave PAW in the DFT code, with a cutoff of 570 eV (the middle of a smooth one), 2 × 2 k-points centred on Γ, Gaussian smearing of 0.01 eV extrapolated to zero, and a dipole correction. Spin is collinear, with a free moment. Each site and saddle is converged to 0.03 eV/Å on DFT's own forces, and each saddle's DFT curvature along its path is negative or nearly zero, unless a doubt says otherwise. Forces had an SCF tolerance of 1e-6 eV an atom, which is looser than the default. Each energy had the default, and the program's search for lower electronic states.", "rev-vdW-DF2": "Converged in the same way in the same cell, with a cutoff of 510 eV. Its points began at r²SCAN+rVV10's, and it had no search of its own for other sites or paths.", "PBEsol": "Converged in the same way in the same cell, with a cutoff of 510 eV. Its points began at r²SCAN+rVV10's, and it had no search of its own for other sites or paths.", "HSE06+D3(BJ)": "Single points on r²SCAN+rVV10's structures, at 510 eV, with the search for lower electronic states. D3 has its published weights, under which its coefficients can jump along a path, so the barriers are HSE06's without it. Only each route's highest saddle was repeated.", "search": "The learned potential PET-MAD-S v1.6.0, corrected to this case's 321 r²SCAN+rVV10 points, proposed the structures. From 11 unlike places it found 8 sites and traced 25 paths between sites. Exchange with the surface's atoms isn't covered. Every energy here is DFT's, but which sites a saddle joins, and the stability of each point in other directions, rest on that corrected potential. Further rounds let routes stop at minima beneath the surface that lie above the lowest site, but DFT converged no lower route, so the sites and routes are the earlier rounds'.", "left_out": "The energies have no zero-point or thermal part, and no spin–orbit coupling. The cell is neutral, and the surface has no defects but those named."}, "known_errors": ["Against 87 measured barriers on flat faces, mostly of metals, r²SCAN+rVV10's median error is 26% (0.08 eV), more often too high than too low, which misses our mark of 20%. Between cases that share an adatom or a substrate and differ by over 0.1 eV, it has the right order in 169 of 186 pairs, with a mean error of 47% of the mean difference. The measurements have errors too, and those of different laboratories sometimes differ severalfold. Only 9 of them aren't on metals (Ge(001), Si(001), TiO2(110), graphene), and there the median error is 31% (0.09 eV), or 26% in PBEsol.", "Against 26 measured adsorption energies of metal atoms, nearly all on metals, r²SCAN+rVV10's median error is 26% (0.53 eV; always guessing the measured median gives 15%), and it binds too strongly in 21. That misses our mark of 10%.", "A harder search from other starts, begun on another potential, was made for 19 random cases of this sort (4 slower ones, on the less symmetric faces above all, had not ended, and may do worse). It changed 1 of 18 barriers by over 0.03 eV (+0.12 eV), and 3 more had a value in only one of the searches. Rearranged structures are only met by chance, and it met one over 0.1 eV below the usual search's lowest in 4 of those cases. In one its lowest site was 0.1 eV (3%) lower.", "Thicker or wider slabs of this sort weren't tried with an adatom."], "meanings": "An adsorption energy is from the clean slab and the free atom, and is negative where the atom binds. A barrier for hopping is the highest saddle on the lowest route that was found from the adatom's lowest site to a copy of it, less that site's energy. A structure counts as rearranged, and not as a site, if an atom of the slab has left its place, or if the adatom lies over 2 Å below where it would touch the slab from above (by covalent radii).", "energies_eV": {"adsorption energy": {"r²SCAN+rVV10": -1.788, "rev-vdW-DF2": -1.589, "PBEsol": -1.627, "HSE06+D3(BJ)": -1.746}}, "not_found": ["r²SCAN+rVV10 has no barrier for hopping in the easiest direction, as it didn't converge on the starting site."], "agreement_between_methods": ["The adsorption energy spans 0.199 eV among these 4 methods, or 12% of their mean size.", "They agree on the sign of each energy that more than one of them gives."], "sites_and_saddles_in_r²SCAN+rVV10": {"lowest site": {"nearest_neighbours_A": "1 O at 2.40, 1 O at 2.56, 1 O at 2.74, 1 Al at 2.93, 1 Al at 3.28", "height_over_the_clean_slab's_outermost_atom_A": 1.92, "most_displaced_atom_of_the_slab": "Al, by 0.55 Å", "adatom's_Bader_charge_e": 0.52, "adatom's_Hirshfeld_moment_muB": 0.34, "cell's_moment_muB": 1.0, "highest_filled_and_lowest_empty_level_at_the_sampled_k_points_from_the_vacuum_eV": {"r²SCAN+rVV10": [-3.93, -2.19], "HSE06+D3(BJ)": [-4.07, -2.09]}, "atoms_around_the_adatom_A": "In 0.00 0.00 0.00; O -0.80 -0.95 -2.05; O 0.08 1.47 -2.09; O 1.73 -0.54 -2.05; Al -1.47 2.08 -1.46; Al 0.33 0.03 -3.27; O -2.71 1.04 -2.10; Al -0.57 -2.63 -2.47; Al 3.07 0.51 -1.96; Al -2.35 -0.49 -2.90; O 1.01 -3.19 -2.09; O 2.75 2.16 -2.06; Al 1.22 2.58 -2.92; Al 2.16 -2.10 -2.89"}, "other site 1": {"energy_over_the_lowest_site_eV": 0.055, "nearest_neighbours_A": "1 O at 2.31, 1 O at 2.67, 1 O at 2.90, 1 Al at 2.98, 1 Al at 2.99, 1 Al at 3.37", "height_over_the_clean_slab's_outermost_atom_A": 1.92, "most_displaced_atom_of_the_slab": "Al, by 0.30 Å", "adatom's_Bader_charge_e": 0.35, "adatom's_Hirshfeld_moment_muB": 0.35, "cell's_moment_muB": 1.0, "highest_filled_and_lowest_empty_level_at_the_sampled_k_points_from_the_vacuum_eV": {"r²SCAN+rVV10": [-4.29, -2.72]}, "atoms_around_the_adatom_A": "In 0.00 0.00 0.00; O 0.98 -0.02 -2.10; O -1.58 -0.44 -2.10; O -0.66 1.96 -2.04; Al 2.27 1.06 -1.62; Al -1.34 -2.09 -1.66; Al -0.43 0.51 -3.30; O 0.21 -2.64 -2.09; Al 1.35 -1.57 -2.97; O 1.99 2.67 -2.08; Al -2.24 2.60 -2.05; O 2.86 -1.97 -2.06"}}, "clean_surface": {"band_edges_on_a_Γ_centred_3x3_mesh_from_the_vacuum_eV": {"r²SCAN+rVV10": [-6.64, -1.28], "HSE06+D3(BJ)": [-7.36, -1.19]}, "the_same_at_the_k_points_of_the_adatom's_runs,_which_can_miss_the_edges": {"r²SCAN+rVV10": [-6.65, -1.28], "HSE06+D3(BJ)": [-7.36, -1.19]}}, "free_atom": {"moment_muB": {"r²SCAN+rVV10": 1.0, "rev-vdW-DF2": 1.0, "PBEsol": 1.0, "HSE06+D3(BJ)": 1.0}}, "run_times": ["r²SCAN+rVV10 relaxation of a clean slab (140 atoms): 122 s on 16 vCPUs (AMD EPYC).", "search for sites and paths on the learned potential PET-MAD-S v1.6.0 (141 atoms): 189 s on 16 vCPUs (AMD EPYC).", "r²SCAN+rVV10 single points that steer the search in the DFT code, 14 runs (141 atoms): 50 to 633 s each on 16 vCPUs (AMD EPYC, Intel Xeon).", "search for sites and paths on the learned potential PET-MAD-S v1.6.0, corrected to the DFT points so far, 23 runs (141 atoms): 1,104 to 13,500 s each on 16 vCPUs (AMD EPYC, Intel Xeon).", "r²SCAN+rVV10 points that settle a minimum, and its search for lower states, in the DFT code (141 atoms): 2,722 s on 16 vCPUs (Intel Xeon).", "r²SCAN+rVV10 points that settle a saddle, and its search for lower states, in the DFT code (141 atoms): 899 s on 16 vCPUs (Intel Xeon).", "r²SCAN+rVV10 single points that steer the search in the DFT code, 11 runs (141 atoms): 10 to 21 s each on one H100.", "r²SCAN+rVV10 points that settle a minimum, and its search for lower states, in the DFT code, 15 runs (141 atoms): 54 to 141 s each on one H100.", "r²SCAN+rVV10 points that settle a saddle, and its search for lower states, in the DFT code, 22 runs (141 atoms): 47 to 280 s each on one H100.", "r²SCAN+rVV10 single point of a clean slab, with the search for lower states, in the DFT code (140 atoms): 86 s on 16 vCPUs (AMD EPYC).", "r²SCAN+rVV10 states of a free atom in the DFT code (1 atoms): 224 s on 8 vCPUs (AMD EPYC).", "r²SCAN+rVV10 single point of a clean slab, for its band edges, in the DFT code (140 atoms): 7 s on one H200.", "rev-vdW-DF2 relaxation of a clean slab, 2 runs (140 atoms): 38 to 156 s each on 16 vCPUs (AMD EPYC).", "rev-vdW-DF2 single point of a clean slab, with the search for lower states, in the DFT code (140 atoms): 111 s on 16 vCPUs (AMD EPYC).", "rev-vdW-DF2 states of a free atom in the DFT code (1 atoms): 142 s on 8 vCPUs (AMD EPYC).", "rev-vdW-DF2 points that settle a minimum, and its search for lower states, in the DFT code (141 atoms): 69 s on one H100.", "PBEsol relaxation of a clean slab, 2 runs (140 atoms): 20 to 128 s each on 16 vCPUs (AMD EPYC).", "PBEsol single point of a clean slab, with the search for lower states, in the DFT code (140 atoms): 84 s on 16 vCPUs (AMD EPYC).", "PBEsol states of a free atom in the DFT code (1 atoms): 118 s on 8 vCPUs (AMD EPYC).", "PBEsol points that settle a minimum, and its search for lower states, in the DFT code (141 atoms): 79 s on one H100.", "HSE06+D3(BJ) single point of a clean slab, with the search for lower states, in the DFT code (140 atoms): 36 s on one H200.", "HSE06+D3(BJ) states of a free atom in the DFT code (1 atoms): 234 s on 8 vCPUs (AMD EPYC).", "HSE06+D3(BJ) single point of a clean slab, for its band edges, in the DFT code (140 atoms): 9 s on one H200.", "HSE06+D3(BJ) single points, with the search for lower states, in the DFT code (141 atoms): 43 s on one H100."]}